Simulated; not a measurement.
{"formula": "Zr2As5", "space_group": "Cmcm", "property": "orbital make-up of the electronic states", "method": {"name": "r²SCAN+rVV10, with Löwdin's projections of the states", "program": "our DFT code", "known_error": "In our tests on 61 crystals, our DFT code and VASP agreed within 0.05 eV on a centre and 1 point on a share nine times in ten, but another choice of orbitals often changes a share by 10 to 60% of itself, and typically moves a centre by 0.1 eV, or by 0.3 for an early metal's d and 0.7 for a metal's p."}, "notes": ["Our DFT code projects the states on free atoms' orbitals, made orthogonal by Löwdin's method, and our own script averages over energy, so counts and shares are approximate.", "A shell's centre is the mean energy of the middle 80% of its filled states, over all its element's atoms, and its marks are the means around their 10% and 90% points. Its count includes its share of the bonds, so a formally empty shell has one too.", "Energies are from the Fermi level, and states are counted down to −17 eV. A shell may have gaps between its marks, so its centre is a mean and needn't be a level. Weight in a distant band can pull a mark far out, and the centre too.", "Densities of states are of both spins, and are converged to about 5%, except beside narrow peaks and in dips. Those at the Fermi level are averaged over about 0.1 eV, so beside a steep edge they take in its tail.", "The rest of the states lies in shells that aren't named, such as most elements' outer s, or in no orbital, as between the atoms. Most metals' empty p shells aren't projected on, so their neighbours' counts and shares take in part of that weight."], "values": {"filled_shells": {"Zr 4d": {"electrons_per_atom": 3.0, "centre_eV": -2.65, "lower_mark_eV": -8.5, "upper_mark_eV": -0.6}, "As 4s": {"electrons_per_atom": 1.7, "centre_eV": -10.72, "lower_mark_eV": -13.5, "upper_mark_eV": -5.3}, "As 4p": {"electrons_per_atom": 3.4, "centre_eV": -3.1, "lower_mark_eV": -7.5, "upper_mark_eV": -0.9}}, "states_at_the_fermi_level_per_eV_per_atom": 0.36, "mean_states_per_eV_per_atom_in_ranges_from_the_fermi_level": {"−1.5 to 0 eV": 0.57, "−0.3 to 0 eV": 0.4, "0 to 0.3 eV": 0.29, "0 to 1.5 eV": 0.25}, "shares_at_the_fermi_level_percent": {"As 4p": 58, "Zr 4d": 32, "As 4s": 7, "the rest": 3}, "states_at_the_fermi_level_per_eV_per_atom_of_its_element": {"Zr 4d": 0.4, "As 4s": 0.036, "As 4p": 0.29}}, "structure": {"cell": {"a": 3.706, "b": 40.205, "c": 3.71}, "sites": [["Zr", "4c", 0, 0.1007, 0.25], ["Zr", "4c", 0, 0.3048, 0.25], ["As", "4c", 0, 0.172, 0.25], ["As", "4c", 0, 0.3762, 0.25], ["As", "4c", 0, 0.5451, 0.25], ["As", "4c", 0, 0.75, 0.25], ["As", "4c", 0, 0.9569, 0.25]], "relaxed_in": "r²SCAN+rVV10", "starting_structure": "a calculated one from the Open Quantum Materials Database"}, "ground_state": {"method": "r²SCAN+rVV10", "program": "our DFT code", "energy_above_hull_meV_per_atom": 92, "magnetic_order": "none"}, "notes_on_the_results": {"notes": ["Within 1.5 eV of the Fermi level the density of states, per eV and atom and averaged over about 0.1 eV, is highest (0.90) at the lower end of that range. Within 1.5 eV of the Fermi level it is lowest (0.19) at +0.80 eV."]}, "run_times": {"this_property": ["Our DFT code, r²SCAN+rVV10 single point with density of states (14 atoms, 10×10×10 k-mesh, 18×18×18 k-mesh for the density of states): 4.9 min on 16 vCPUs (Intel Xeon)."]}}